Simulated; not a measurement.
{"formula": "Nb4NiAs", "space_group": "P4/mcc", "property": "optical response and colour of a metal", "method": {"name": "r²SCAN", "program": "dft", "known_error": "In our tests on 21 metals, its reflectance near 633 nm missed the measured one by 4 percentage points in the median, but by 19 to 28 in copper, TiN and AuAl₂, and in an earlier test by 38 in VN."}, "notes": ["The spectrum is that of independent particles, without local fields or spin–orbit coupling. The free electrons' damping isn't calculated, but taken as 0.1 eV. The transitions between bands are smeared by 0.1 eV, and their lifetimes, which would smooth peaks and dips, are left out.", "A reflectance is a flat surface's at normal incidence, and the colour is that of its mirror reflection in daylight. They and ε are means over polarisations. The film is free-standing and has that mean ε, and the sunlight is AM1.5G. The sphere is far smaller than the wavelength, and a value for a range is a mean over photon energy. The dip is the lowest clear local minimum from 390 to 750 nm, and its place is only rough.", "The lowest plasmon is taken as the first energy at which ε₁ rises through zero with an ε₂ under 2, or under 5 if that zero is sharp. The strongest peak of energy loss can lie far higher. Over 8 eV ε₁ often grazes zero, so the plasmon can be many eV wide, and another zero could have counted. Its energy hasn't been tested against measurement."], "structure": {"cell": {"a": 6.224, "c": 5.052}, "sites": [["Nb", "8m", 0.1513, 0.3325, 0], ["Ni", "2a", 0, 0, 0.25], ["As", "2c", 0.5, 0.5, 0.25]], "relaxed_in": "r²SCAN", "starting_structure": "a calculated one from the Alexandria database"}, "values": {"unscreened_plasma_energy_of_free_electrons_eV": 2.53, "least_unscreened_plasma_energy_over_polarisations_eV": 2.01, "polarisation_of_plasmon_and_onset": "along c", "lowest_plasmon_eV": 20.04, "interband_onset_eV": null, "reflectance_percent": {"450 nm": 55, "550 nm": 59, "633 nm": 60, "650 nm": 61}, "permittivity_at_633_nm": {"ε1": 0.67, "ε2": 31}, "dip_in_reflectance": {"wavelength_nm": 420, "reflectance_percent": 52}, "interband_ε2": {"0.5 eV": 78, "0.75 eV": 53, "1 eV": 45, "1.25 eV": 44, "1.5 eV": 45, "2 eV": 31, "3 eV": 20, "5 eV": 11}, "colour_CIELAB": {"L*": 81, "a*": -1, "b*": 3, "C*": 4}, "sunlight_absorbed_by_an_opaque_piece_percent": 39, "daylight_through_a_10_nm_film_percent": 15, "width_of_hyperbolic_range_eV": 0.0, "absorption_of_a_small_sphere_in_water_um2_per_um3": {"400 to 700 nm": 11, "700 to 1350 nm": 3.1}, "mean_interband_ε2_from_800_to_2500_nm": 51}, "ground_state": {"method": "r²SCAN", "program": "dft", "energy_above_hull_meV_per_atom": 82, "magnetic_order": "none"}, "notes_on_the_results": {"notes": ["The free electrons' plasma energy is 2.53 eV (2.0 across c and 3.3 along c). The plasmon is given for light polarised along c, where the crystal conducts best. That polarisation's ε₁ first rises through zero at 0.56 eV, but with an ε₂ of 61 that is too damped to count as a plasmon. The lowest zero that is sharp, or has little loss, is the plasmon at 20.04 eV.", "For light polarised along c, the ε₂ of the transitions between bands is already over 1 at 0.3 eV, the lowest energy that is looked at, so no onset is given. A clear window, in which it stays under 1 just above the plasmon, is looked for only where the plasmon lies under 5 eV.", "At 633 nm, by axis, ε is −0.75 + 28i across c and 3.5 + 37i along c. Depending on the polarisation, it reflects 59% across c and 62% along c, a contrast of 2 points by the unrounded values.", "The absorption of a small sphere of it in water has no strong, clear peak between 0.5 and 5 eV, but rises to 49 μm² per μm³ by 5 eV. The sphere's plasmon needs ε₁ near −3.5 and a small ε₂.", "From 2.05 eV to 2.41 eV, ε₁ is negative for one polarisation and positive for another, and that is the widest of several such stretches. But to count as hyperbolic it has to be larger in size than ε₂ in both, and no such range is 0.05 eV wide. Within that stretch it comes nearest at 2.20 eV, where ε is 1.4 + 26i across c and −3.3 + 32i along c."]}, "run_times": {"this_property": ["r²SCAN single point with independent-particle optics (12 atoms, 300 k-points, 150-point k-mesh for the optics, 197 bands, k·p interpolation between the k-points): 2.9 min on 4 vCPUs (Intel Xeon)."]}}